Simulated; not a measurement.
{"formula": "C", "space_group": "P6_3/mmc", "property": "band gap", "method": {"name": "HSE06, without phonons or spin–orbit coupling", "program": "dft", "known_error": "In our tests HSE06 closed several narrow gaps, of up to 0.3 eV, and an optical one of 0.75 eV. A zero can also be false where the real crystal has a lower symmetry."}, "notes": ["The remaining notes are on the crystal's structure and ground state.", "A crystal with this formula and space group has been made, but this one began from another, predicted structure, and needn't have the same arrangement of atoms."], "caution": "The crystal's structure or ground state is in some doubt; see the notes after the results.", "structure": {"cell": {"a": 2.455, "c": 20.453}, "sites": [["C", "2b", 0, 0, 0.25], ["C", "2c", "1/3", "2/3", 0.25], ["C", "4f", "1/3", "2/3", 0.0867], ["C", "4f", "1/3", "2/3", 0.5867]], "relaxed_in": "r²SCAN+rVV10", "starting_structure": "a calculated one from the Alexandria database"}, "values": {"band_gap_eV": 0.0}, "measured": ["Measured on C (diamond): band gap 5.47 eV (near room temperature).", "Measured on C (phase not stated): band gap 5.48 eV (extrapolated to 0 K)."], "ground_state": {"method": "r²SCAN+rVV10", "program": "dft", "energy_above_hull_meV_per_atom": 4, "band_gap_eV": 0.0, "magnetic_order": "none"}, "notes_on_the_results": {"notes": ["The bands touch, cross or nearly do, so any gap is under 0.05 eV.", "The band edges aren't followed once the gap has closed, so how far the bands overlap or have crossed is unknown.", "The remaining notes are on the crystal's structure and ground state.", "The crystal's relaxation moved far from the starting structure.", "The ground state's bands, in r²SCAN+rVV10, touch or overlap only slightly, and that functional can close a real gap.", "r²SCAN+rVV10 puts another form of this element lower, and its energy above the hull is measured from that."]}, "run_times": {"this_property": ["HSE06 single point with band energies (12 atoms, 242 k-points, bands at 4 k-points): 17 s on 16 vCPUs (AMD EPYC)."]}}